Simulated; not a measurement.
{"formula": "Gd2W2O9", "space_group": "P-1", "property": "lattice thermal conductivity", "of": {"temperature_K": 600}, "method": {"name": "the phonons' Boltzmann equation with three-phonon, four-phonon and isotope scattering but none by spins, and wave-like tunnelling between branches, on forces from r²SCAN", "program": "The DFT code, phono3py 4.13 and FourPhonon 1.3, with our own scripts for the force constants", "known_error": "In our test of r²SCAN near 300 K on 7 crystals with such strongly damped phonons, it was typically a factor of 1.4 from the measured value, and mostly too low. None of those was a metal or a magnet, or held hydrogen."}, "notes": ["The crystal is taken as perfectly ordered, and any mixing of its elements on one kind of site, as in a solid solution, would usually lower the conductivity, and greatly if their masses differ widely.", "The conductivity is a mean over directions, for the perfect lattice as it is at 0 K, whether or not that survives to this temperature.", "The force constants were fitted to the forces in 142 randomly displaced supercells, with Born charges found by perturbation theory with PBEsol+U, on the crystal as relaxed in that, with a U of 6.2 eV on W.", "The forces are those of the antiferromagnetic state that was calculated, at 0 K. Heat that the spins carry is left out, and so is their scattering of phonons. That scattering would lower the lattice's part, above all where the spins are disordered. In our test at 300 K, MnF₂, MnO and MnTe, and NiO and Fe₂O₃ with a U, came out at 0.7 to 1.4 times their measured conductivities, but Cr₂O₃ at 3.4 times.", "The strongest bonds set the cubic forces' share, which says little of a loosely held atom.", "The carriers' medians are weighted by the heat that each mode carries, and that of the free path needn't be the product of the other two. These medians follow whichever modes still carry the heat, so more scattering can raise them.", "Branches are counted from the lowest at each wavevector.", "The phonons' mesh has 245 wavevectors, and a listed mode's share of the heat is that of all its equivalent wavevectors together. The modes nearest Γ also stand for the longer waves that the mesh misses, so their shares, and those of the lowest frequencies, depend on the mesh.", "Tunnelling between branches is in the conductivity, and is left out of the shares of the heat and of the medians.", "An element's sites are numbered in the order in which the structure lists them.", "The heat capacity and the diffusivity too are the vibrations' alone.", "Wavevectors q are in the reciprocal axes of the conventional cell.", "The values leave out spin–orbit coupling.", "The remaining notes are on the crystal's structure and ground state.", "In a wide-gap oxide of Ti, V, Nb, Ta, Mo or W, the gap in r²SCAN is typically 0 to 15% below the measured edge of absorption, by our tests.", "r²SCAN can choose the wrong magnetic order, or give one to a crystal that really has none."], "caution": "Some of these results are doubtful; see the notes after them.", "values": {"conductivity_W_per_m_K": 1.6, "conductivity_by_axis_W_per_m_K": {"a": 1.7, "b": 1.6, "c": 1.5}, "principal_conductivities_W_per_m_K": [1.3, 1.6, 1.9], "isotopically_pure_conductivity_W_per_m_K": 1.6, "conductivity_in_100_nm_grains_W_per_m_K": 1.5, "conductivity_by_axis_within_one_100_nm_grain_W_per_m_K": {"a": 1.5, "b": 1.5, "c": 1.4}, "frequency_below_which_heat_is_carried_in_100_nm_grains_cm-1": {"50%": 50, "90%": 378}, "percent_of_heat_by_the_lowest_three_branches_in_100_nm_grains": 65, "lattice_thermal_diffusivity_mm2_per_s": 0.53, "isochoric_heat_capacity_MJ_per_m3_K": 3.01, "heat_carriers": {"median_free_path_nm": 9.6, "median_speed_km_per_s": 2.4, "median_lifetime_ps": 3.5, "percent_of_heat_capacity_that_carries_half_the_heat": 0.58}, "frequency_below_which_heat_is_carried_cm-1": {"50%": 48, "90%": 334}, "percent_of_heat_by_frequency_cm-1": {"0 to 100": 77, "100 to 200": 9, "200 to 300": 3, "300 to 400": 3, "400 to 500": 2, "500 to 600": 1, "over 600": 5}, "percent_of_heat_by_branch": {"1": 24, "2": 24, "3": 21, "4": 3, "5": 1, "6": 1, "7 to 78": 25}, "modes_that_carry_the_most_heat": [{"branch": 3, "at": "q = (1/7, 0, 0)", "equivalent_wavevectors": 2, "frequency_cm-1": 37, "speed_km_per_s": 5.1, "lifetime_ps": 9.1, "percent_of_heat": 4.1}, {"branch": 3, "at": "q = (0, 0, 1/5)", "equivalent_wavevectors": 2, "frequency_cm-1": 44, "speed_km_per_s": 4.4, "lifetime_ps": 6.0, "percent_of_heat": 2.6}, {"branch": 1, "at": "q = (0, 1/7, 0)", "equivalent_wavevectors": 2, "frequency_cm-1": 17, "speed_km_per_s": 2.4, "lifetime_ps": 27, "percent_of_heat": 2.6}, {"branch": 3, "at": "q = (0, 1/7, 0)", "equivalent_wavevectors": 2, "frequency_cm-1": 34, "speed_km_per_s": 4.6, "lifetime_ps": 6.3, "percent_of_heat": 2.3}, {"branch": 2, "at": "q = (1/7, 0, 0)", "equivalent_wavevectors": 2, "frequency_cm-1": 19, "speed_km_per_s": 2.6, "lifetime_ps": 18, "percent_of_heat": 2.1}, {"branch": 1, "at": "q = (1/7, 0, 0)", "equivalent_wavevectors": 2, "frequency_cm-1": 18, "speed_km_per_s": 2.5, "lifetime_ps": 18, "percent_of_heat": 2.0}, {"branch": 3, "at": "q = (1/7, 1/7, 0)", "equivalent_wavevectors": 2, "frequency_cm-1": 48, "speed_km_per_s": 4.7, "lifetime_ps": 4.8, "percent_of_heat": 1.8}, {"branch": 2, "at": "q = (0, 1/7, 0)", "equivalent_wavevectors": 2, "frequency_cm-1": 19, "speed_km_per_s": 2.6, "lifetime_ps": 15, "percent_of_heat": 1.8}], "heat_capacity_weighted_anharmonic_linewidth_percent_of_frequency": 5.8, "cubic_forces_at_classical_thermal_displacements_percent_of_harmonic": 20, "four_phonon_percent_of_heat_carrying_phonons_scattering": 9, "tunnelling_percent_of_conductivity": 41}, "structure": {"cell": {"a": 6.753, "b": 7.064, "c": 7.338, "alpha": 71, "beta": 84.47, "gamma": 82.85}, "sites": [["Gd", "2i", 0.1161, 0.283, 0.3842], ["Gd", "2i", 0.3503, 0.7382, 0.8437], ["W", "2i", 0.2262, 0.2657, 0.945], ["W", "2i", 0.3421, 0.7939, 0.3635], ["O", "2i", 0.0017, 0.7591, 0.9049], ["O", "2i", 0.1399, 0.6444, 0.3722], ["O", "2i", 0.1706, 0.4888, 0.7476], ["O", "2i", 0.184, 0.9085, 0.5404], ["O", "2i", 0.2339, 0.0611, 0.8499], ["O", "2i", 0.3157, 0.4285, 0.0892], ["O", "2i", 0.3519, 0.0662, 0.2165], ["O", "2i", 0.4633, 0.3007, 0.4689], ["O", "2i", 0.4694, 0.738, 0.1432]], "relaxed_in": "r²SCAN", "starting_structure": "a calculated one from the Materials Project"}, "ground_state": {"method": "r²SCAN", "program": "dft", "energy_above_hull_meV_per_atom": 22, "magnetic_order": "antiferromagnetic", "kind_of_order_is_decided_in_this_method": false}, "notes_on_the_results": {"notes": ["The direction of the lowest principal value lies 31° from c.", "The conductivity would be 6% higher without four-phonon scattering, and unchanged in the relaxation-time approximation.", "Our own correction for the longest sound waves, which phono3py's mesh samples poorly, gives 10% of the conductivity.", "The grains' walls are taken to scatter every phonon. The conductivity in grains includes 0.65 W/(m K) of tunnelling, which was calculated again with the walls' scattering added to the modes' widths. The values by axis within one grain include tunnelling.", "Tunnelling isn't calculated again for the mean values without four-phonon scattering and with one isotope of each element, but is held at 0.65 W/(m K).", "By the fitted force constants, the lowest optical mode at Γ is 72 cm⁻¹, with 67% of its kinetic energy on Gd (61% on Gd1) and 25% on W (13% on W2 and 12% on W1); and the lowest mode of the waves that double the cell, at q = (0, 1/2, 1/2), is 44 cm⁻¹, with 46% of its kinetic energy on Gd (34% on Gd1 and 12% on Gd2), 38% on W (26% on W1 and 12% on W2) and 16% on O. A mode can be low because its atoms are heavy, so these shares needn't show which atom is held most loosely.", "At 600 K its phonons are strongly damped. Heat then also shifts their frequencies, which is left out, and can change the value by a third or more.", "A separate calculation of its harmonic spectrum, by frozen waves, found no imaginary mode at its own wavevectors.", "The remaining notes are on the crystal's structure and ground state.", "Another structure of this formula, one from the Materials Project in space group P2_1/c, lies 22 meV per atom below the crystal.", "The magnetic order is undecided, since the lowest states are too close to rank with confidence."]}, "run_times": {"this_property": ["Drawing of randomly displaced supercells: 7 s on 4 vCPUs (AMD EPYC).", "r²SCAN single point, 146 runs (spin-polarised): from 13 s (78 atoms, 2 k-points) to 2.3 min (130 atoms, 2×2×2 k-mesh) on 16 vCPUs, summing to 1.7 h.", "PBEsol+U single point, 2 runs (26 atoms, spin-polarised): 18 s (36 k-points) and 57 s (120 k-points) on 16 vCPUs (AMD EPYC).", "PBEsol+U relaxation (26 atoms, 36 k-points, spin-polarised, 7 steps): 37 s on 16 vCPUs (AMD EPYC).", "PBEsol+U single point with band energies, 2 runs (26 atoms, 120 k-points, spin-polarised): 56 s (bands at 38 k-points) and 1.7 min (bands at 140 k-points) on 16 vCPUs (AMD EPYC).", "PBEsol+U DFPT permittivity and Born charges with their ground state (26 atoms, 48 k-points, further k-points of its own for the field's response, spin-polarised): 2.4 min on 16 vCPUs (AMD EPYC).", "phono3py and FourPhonon, phonon Boltzmann transport with three-phonon scattering and randomly sampled four-phonon processes, after a fit of force constants to given forces (26 atoms, 245 three-phonon q-points): 26 min on 16 vCPUs (Intel Xeon).", "Together these used 37 vCPU-hours."]}}